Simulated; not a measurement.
{"formula": "Cs2VI5", "space_group": "Fmm2", "property": "magnetic ground state among collinear orders", "method": {"name": "r²SCAN+U+rVV10 (U = 1 eV on V)", "program": "dft", "known_error": "On oxides and halides with a U in our tests, it told rightly whether a magnet has a net moment or is an antiferromagnet in 158 of 184, missed measured ordered moments by 0.3 μB on average, and gave an order to 10 of 11 that really have none. Its competing phases and elements may have used any of our builds. Put on one zero, their energies agreed within 0.13 meV per atom in nine of ten, but about one magnetic run in fifty ended in another state."}, "notes": ["The moments are spins alone, and a site's is that within a sphere whose radius is about 0.4 of its atom's shortest bond.", "A label such as I1 counts that element's sites, in the structure's order.", "The values with spin–orbit coupling rest on a further run, with no atom moved and the spins started along c. All the others leave it out.", "In our tests on five chlorides and bromides, the gap in r²SCAN with a U was up to 1.5 eV too narrow."], "caution": "Some of these results are doubtful; see the notes after them.", "values": {"magnetic_order": "antiferromagnetic", "kind_of_order_is_decided_in_this_method": true, "net_moment_μB_per_formula_unit": 0.0, "site_moments_μB": {"V": [1.98, -1.98], "I1": [0.05, -0.05], "I3": [0.04, -0.04]}, "with_spin_orbit": {"sizes_of_spin_moments_μB": {"V": 1.99}}, "without_it_on_the_same_k_points": {"sizes_of_spin_moments_μB": {"V": 1.98}}, "list_of_orders": [{"order": "the ground state's order (spins opposed in all of the V–V pairs at 7.92 Å and none at 8.03 Å)", "energy_meV_per_magnetic_atom": -4.1}, {"order": "spins opposed in all of the V–V pairs at 7.92 Å and all at 8.03 Å", "energy_meV_per_magnetic_atom": -3.6}, {"order": "spins opposed in half of the V–V pairs at 7.92 Å and half at 8.03 Å", "energy_meV_per_magnetic_atom": -1.9}, {"order": "parallel spins", "energy_meV_per_magnetic_atom": 0}]}, "structure": {"cell": {"a": 11.754, "b": 12.067, "c": 10.609}, "sites": [["Cs", "8b", 0.25, 0.25, 0], ["V", "4a", 0, 0, 0.2073], ["I", "4a", 0, 0, 0.9639], ["I", "8c", 0, 0.2303, 0.2402], ["I", "8d", 0.2234, 0, 0.2663]], "relaxed_in": "r²SCAN+U+rVV10 (U = 1 eV on V)", "starting_structure": "a calculated one from the Alexandria database"}, "ground_state": {"method": "r²SCAN+U+rVV10", "program": "dft", "energy_above_hull_meV_per_atom": 62}, "notes_on_the_results": {"notes": ["By their coarse meshes of k-points, the list's energies can be several meV off.", "Spins are opposed in all of the V–V pairs at 7.92 Å and in none at 8.03 Å. The spins form alternating (100) layers, 5.9 Å apart. With its spins parallel, the net moment is 2.00 μB per formula unit, which counts the spin outside the spheres too.", "This is the lowest state found from six collinear starts. The list's distances and energies, per V, are from rougher runs with fewer k-points, on the structure relaxed from parallel spins. With the full k-points, and relaxed only where that promised a gain, this state lies 4.0 meV per V below parallel spins. Relaxing this order promised next to no gain, so its structure is the one to which the parallel start relaxed. The list leaves out further states, from +0.7 up.", "The electrons with a U may settle in several states, and this is the lowest that a search found in this cell."]}}